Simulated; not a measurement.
{"formula": "V2Ni3Ru3", "space_group": "Pmmm", "property": "electric field gradients and quadrupole couplings", "method": {"name": "r²SCAN", "program": "our DFT code", "known_error": "In our tests on 74 crystals, none a known magnet or with a U, 83 quadrupole couplings lay typically 10% from the measured ones, but small ones can be far off, and in four salts with nearly degenerate d orbitals Fe's Mössbauer splittings were mostly 1.6 to 3 times too large."}, "notes": ["The gradients are for atoms at rest. Vzz is the tensor's principal value of largest size. A coupling is the size of eQVzz/h, for the isotope's tabulated quadrupole moment Q (Stone, IAEA, INDC(NDS)-0833, 2021). A site's number counts its element's sites in the structure's order.", "The gradients are those of the magnetic state, whose order, uneven filling of the orbitals or slight distortion can give a site a gradient or an asymmetry that the structure's symmetry forbids. Where it makes a site's atoms differ, the largest is given. An NQR line leaves out the hyperfine field of that order, which would split it."], "caution": "Some of these results are doubtful; see the notes after them.", "structure": {"cell": {"a": 3.672, "b": 3.768, "c": 7.037}, "sites": [["V", "2q", 0, 0, 0.2472], ["Ni", "1e", 0, 0.5, 0], ["Ni", "2t", 0.5, 0.5, 0.2442], ["Ru", "1b", 0.5, 0, 0], ["Ru", "1d", 0.5, 0, 0.5], ["Ru", "1g", 0, 0.5, 0.5]], "relaxed_in": "r²SCAN", "starting_structure": "a guess, made by putting other elements into a known structure and scaling its cell"}, "values": {"sites": {"V": {"Vzz_1e21_V_per_m2": 0.83, "asymmetry": 0.84, "Vzz_axis": "along b", "isotope": "51V", "quadrupole_coupling_size_MHz": 1.04, "highest_NQR_line_MHz": 0.207}, "Ni1": {"Vzz_1e21_V_per_m2": 2.32, "asymmetry": 0.39, "isotope": "61Ni", "quadrupole_coupling_size_MHz": 9.08, "highest_NQR_line_MHz": 4.65}, "Ni2": {"Vzz_1e21_V_per_m2": -0.82, "asymmetry": 0.69, "isotope": "61Ni", "quadrupole_coupling_size_MHz": 3.2, "highest_NQR_line_MHz": 1.72}, "Ru1": {"Vzz_1e21_V_per_m2": -5.72, "asymmetry": 0.16, "isotope": "101Ru", "quadrupole_coupling_size_MHz": 63.6, "highest_NQR_line_MHz": 19.0}, "Ru2": {"Vzz_1e21_V_per_m2": -3.48, "asymmetry": 0.8, "isotope": "101Ru", "quadrupole_coupling_size_MHz": 38.7, "highest_NQR_line_MHz": 10.6}, "Ru3": {"Vzz_1e21_V_per_m2": 1.89, "asymmetry": 0.12, "isotope": "101Ru", "quadrupole_coupling_size_MHz": 21.0, "highest_NQR_line_MHz": 6.27}}}, "ground_state": {"method": "r²SCAN", "program": "our DFT code", "energy_above_hull_meV_per_atom": 23, "magnetic_order": "antiferromagnetic", "kind_of_order_is_decided_in_this_method": false}, "notes_on_the_results": {"notes": ["By Löwdin's projections, V's d orbitals hold 3.89 electrons, and dxy + dx²−y² − (dxz + dyz)/2 − dz² is +0.04, with z along the axis of Vzz. These counts move charge from anions to cations, so they compare only between sites with like neighbours, and to about 0.03 electron. A positive imbalance makes Vzz more positive, but uneven p orbitals, which aren't counted, often outweigh it.", "The gradient at Ni1 and Ni2 is less sure than the known error says. In our repeats of gradients over 0.3 × 10²¹ V/m² that passed our other checks, our DFT code's and VASP's sizes differed by over a quarter at 17 of 48 sites of Ni and 12 of 44 of Ir, against 4% of all others.", "At Ni1, Ni2, Ru1, Ru2 and Ru3, a coarser mesh of k-points may change the gradient by up to a quarter, or by 0.04 × 10²¹ V/m² where it is small.", "Where the asymmetry is near 1, Vzz's sign and axis say little.", "The remaining notes are on the crystal's structure and ground state.", "The magnetic order is undecided, since the lowest states are too close to rank with confidence. DFT often gives a metal weak moments that the real one lacks, so this one's may not be real."]}, "run_times": {"this_property": ["Our DFT code, r²SCAN single point with electric field gradients, 2 runs (16 atoms, spin-polarised): 44 s (462 k-points) and 1.7 min (1,008 k-points) on 16 vCPUs (AMD EPYC).", "Our DFT code, r²SCAN single point (16 atoms, 462 k-points, spin-polarised): 73 s on 16 vCPUs (AMD EPYC).", "Together these used 58 vCPU-minutes."]}}